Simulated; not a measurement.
{"formula": "Li2PbIrO6", "space_group": "R3", "property": "band gap", "method": {"name": "HSE06, without phonons or spin–orbit coupling", "program": "dft", "known_error": "In our one test on a magnet of a 4d or 5d metal HSE06's gap was about 2 eV wider than the measured one, and in 44 magnetic insulators of 3d metals it missed by 0.7 eV on average."}, "notes": ["Whether the gap is direct is judged in the zone of the magnetic cell, which is twice as large as the crystal's primitive cell and folds its bands.", "HSE06 with spin–orbit coupling isn't set up here for magnets.", "Spin–orbit coupling, which is left out, may change this gap.", "The remaining notes are on the crystal's structure and ground state.", "The ground state's two gaps alone don't show whether spin–orbit coupling has inverted the bands.", "The magnetic orders were compared without spin–orbit coupling, which is strong on Ir, and can change which is lowest.", "r²SCAN can choose the wrong magnetic order, or give one to a crystal that really has none."], "caution": "Some of these results are doubtful; see the notes after them.", "structure": {"cell": {"a": 5.198, "c": 13.856}, "sites": [["Li", "3a", 0, 0, 0], ["Li", "3a", 0, 0, 0.4979], ["Pb", "3a", 0, 0, 0.2156], ["Ir", "3a", 0, 0, 0.7064], ["O", "9b", 0.015, 0.3198, 0.7771], ["O", "9b", 0.0138, 0.7145, 0.6185]], "relaxed_in": "r²SCAN", "starting_structure": "a calculated one from the Alexandria database"}, "values": {"band_gap_eV": 1.22, "gap_type": "indirect", "least_direct_gap_eV": 1.39, "band_gap_with_spin_orbit_eV": null}, "ground_state": {"method": "r²SCAN", "program": "dft", "energy_above_hull_meV_per_atom": 63, "band_gap_eV": 0.27, "band_gap_with_spin_orbit_eV": 0.21, "magnetic_order": "antiferromagnetic", "kind_of_order_is_decided_in_this_method": false}, "notes_on_the_results": {"notes": ["HSE06 can hold up moments and open a false gap in a compound of a 4d or 5d metal that is really a metal, as many ruthenates and molybdates are.", "The remaining notes are on the crystal's structure and ground state.", "The magnetic order is undecided, since the states that were compared may fill their orbitals differently.", "In its magnetic order, a distortion strains the crystal by up to 0.2%, which is averaged out in the structure that is given."]}, "run_times": {"this_property": ["HSE06 single point with band energies (20 atoms, 32 k-points, bands at 4 k-points, spin-polarised): 96 s on 16 vCPUs (Intel Xeon)."]}}